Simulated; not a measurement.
{"property": "migration barrier of a dopant or an impurity", "host": "Y2O3", "host_structure": "bixbyite", "guest": "K", "defect": "interstitial K", "charge": 1, "unpaired_electrons": 0, "choice_of_charge": "Only this charge was tried. It needn't be the stable one at a given Fermi level.", "definition": "The highest point of the lowest path that was found on which the guest can travel without end in at least one direction, counted from the defect's lowest form (a form is a relaxed local minimum), at a fixed charge and spin. As for diffusion in equilibrium, the path needn't pass through that form, though a guest that starts there has to get out of it first. The guest may take a host atom's site while that atom stays beside it (within 3.3 Å for the lowest form, unless the path has a lower one, and about 4.7 Å on the way, or 0.3 Å more in the larger cell). It leaves out the energy to form the defect, and any trapping at others.", "method": "Plane-wave PAW DFT in our DFT code, on the host's r²SCAN lattice, with the supercell fixed and all atoms free. Forms were relaxed from many starts and joined by climbing-image elastic bands, in r²SCAN at 420 eV, in 80 sites with one mean-value k-point. The search then went on from its low forms and hops in 320 sites with the Γ point. In all it took 77 relaxations and 24 bands in r²SCAN. r²SCAN's barrier is from single points on the deciding structures, at 520 eV with one mean-value k-point. HSE06's adds to each of those the change from r²SCAN to HSE06 in the 80-site cell, where both relaxed the forms and the bands. HSE06 had no search of its own. The barrier has no spin polarisation. Single points at 420 eV, with the searches' k-points, then tested the lowest form and the highest saddle against r²SCAN's triplet and, if that lay under 2.5 eV above, against a start with opposite spins. Warnings about magnetism can come from those. A charged cell has a uniform background, and no correction, which would nearly cancel in a barrier. There is no zero-point, thermal, spin–orbit or added dispersion term.", "known_errors": "Against measured barriers of interstitials, r²SCAN missed 13 in covalent semiconductors, mostly silicon, by 0.11 eV on average (at worst 0.75 too low); 5 of H, Li and He in TiO₂, SnO₂ and In₂O₃ by 0.42 eV on average (at worst 1.15 too low); and 10 loosely measured ones, most in nitrides, by 0.43 eV on average (at worst 1.15 too low). HSE06 did about as well. None was of a halogen or in HfO₂, ZrO₂ or Al₂O₃, and a measured barrier can include trapping or be along a harder direction. The search can miss a lower form or path. A second one, with other random starts and twice the effort, moved 3 of 97 barriers by over 0.1 eV. VASP, on the same structures, came within 0.02 eV of 18 r²SCAN barriers of closed-shell defects in hosts with a gap, on average, and 0.11 at worst.", "migration_barrier_eV": {"r2SCAN": 1.57, "HSE06": 1.51}, "r2SCAN_barrier_is_for_travel": "in all three dimensions", "directions": {"about": "These are r²SCAN's as relaxed, and those by extent count from form A. Directions and planes are in the conventional cell, and stand for their equivalents, which together may span more dimensions than one path does. All but the lowest had a lighter search, and so are upper bounds.", "r2SCAN_barriers_by_extent_of_travel_eV": {"in all three dimensions": 1.57}}, "path": {"about": "Structures and energies here are r²SCAN's as relaxed, before the final single points, and energies count from form A. A letter stands for all of a form's copies by symmetry, and a hop may be taken either way. Up to five of the lowest forms are listed, with those on the path. Other atoms than those named may lie well off their sites.", "forms": {"A": {"r2SCAN_energy_eV": 0.0, "is": "K between the sites. Nearest to the guest are 6 O at 2.46 to 2.48 Å and 4 Y at 2.71 to 2.74 Å."}, "B": {"r2SCAN_energy_eV": 0.55, "is": "K between the sites. Nearest to the guest are 6 O at 2.42 Å and at least 6 Y at 2.84 to 2.85 Å."}, "C": {"r2SCAN_energy_eV": 1.45, "is": "K between the sites. Nearest to the guest are 4 O at 2.23 to 2.38 Å, 2 O at 2.60 Å and 1 Y at 2.60 Å."}, "D": {"r2SCAN_energy_eV": 1.49, "is": "K 0.6 Å from a site of Y, with a displaced Y atom 2.7 Å from it. Nearest to the guest are 5 O at 2.33 to 2.65 Å, 1 Y at 2.72 Å and 1 O at 2.87 Å."}}, "hops": [{"hop": 1, "between": ["A", "C"], "largest_moves": "K by 2.3 Å", "r2SCAN_energies_along_it_eV": [0.0, 0.19, 0.72, 1.29, 1.57, 1.5, 1.45], "is_the_highest": true}], "a_sequence_of_hops_that_repeats": [1, 1], "at_the_highest_saddle": "Nearest to the guest are 3 O at 2.22 to 2.31 Å, 2 O at 2.67 to 2.74 Å and 2 Y at 2.71 to 2.76 Å."}, "r2SCAN_as_relaxed_by_sites_in_the_supercell_eV": {"80": 1.59, "320": 1.57, "80, for the larger cell's form and saddle": 1.59}, "structures": {"about": "The cells are the host's r²SCAN ones. The atoms are those within 4.5 Å of the guest, in Å from it, as r²SCAN relaxed them. The saddle needn't lie beside the lowest form.", "space_group": "Ia-3 (206)", "conventional_cell_ang": [[10.609, 0.0, 0.0], [0.0, 10.609, 0.0], [0.0, 0.0, 10.609]], "supercell_ang": [[-10.609, 10.609, 10.609], [10.609, -10.609, 10.609], [10.609, 10.609, -10.609]], "lowest_form": ["K 0.00 0.00 0.00", "O 0.10 -2.46 0.01", "O -2.46 -0.01 -0.09", "O -0.01 0.10 2.46", "O -0.37 0.02 -2.45", "O 2.45 -0.37 -0.01", "O 0.01 2.46 0.37", "Y 1.40 -1.53 -1.74", "Y -1.53 1.75 -1.39", "Y 1.74 1.40 1.53", "Y -1.58 -1.58 1.59", "O 2.53 0.06 -2.89", "O 2.89 2.54 -0.05", "O 0.06 2.90 -2.53", "O -2.79 -2.92 0.36", "O -0.35 -2.79 2.93", "O -2.92 -0.35 2.80", "O 0.03 -2.90 -2.89", "O 2.89 0.03 2.90", "O -2.90 2.90 -0.03", "Y -1.37 -3.70 -1.27", "Y 1.27 -1.37 3.70", "Y -3.70 1.27 1.38", "Y 0.91 1.27 -3.92", "Y 3.92 0.91 -1.26", "Y 1.27 3.93 -0.90", "Y -4.05 -1.39 -0.93", "Y 0.93 -4.05 1.39", "Y -1.39 -1.38 -3.92", "Y 3.93 -1.38 1.39", "Y -1.39 0.93 4.06", "Y -1.38 3.93 1.39"], "highest_saddle": ["K 0.00 0.00 0.00", "O 0.45 -1.70 -1.36", "O -1.74 0.76 -1.20", "O 0.98 1.40 1.57", "O 1.18 -1.61 1.78", "Y 2.62 -0.30 0.62", "O -1.68 -1.71 1.34", "Y -0.83 2.60 0.42", "Y -0.41 -0.23 2.78", "O -1.96 1.14 1.80", "Y -0.53 -0.35 -2.89", "Y -0.12 -3.06 0.32", "Y -3.17 -0.24 0.33", "O 3.20 1.06 -1.04", "O 0.81 3.55 -0.69", "O 1.14 1.08 -3.46", "O 3.56 -1.79 -0.68", "Y 2.16 -2.62 -2.35", "Y 2.18 2.70 -2.30", "O -2.07 3.67 -1.12", "O 3.88 0.86 1.83", "Y 2.28 2.14 3.11", "Y -3.13 2.04 -2.35", "O 0.74 0.79 4.34"]}, "warnings_in_any_run_including_those_set_aside": {"cutoff_below_recommended": "The cutoff of 420 eV is below the recommended 500 eV.", "neb_end_point": "The first end point is at least 0.504 eV higher than another geometry on the same side of the energy maximum, so the barrier from this end point is underestimated.", "lost_moment": "An atom or the cell lost its initial magnetic moment."}, "run_times": ["a first look at one charge, with several r²SCAN relaxations side by side, in our DFT code (81 atoms): 136 s on 16 vCPUs (AMD EPYC).", "a stretch of the search, which is many r²SCAN relaxations and elastic bands, in our DFT code, 2 runs (81 to 321 atoms): 2,357 to 2,415 s each on 16 vCPUs (AMD EPYC).", "r²SCAN single point, in our DFT code, 2 runs (81 atoms): 21 to 24 s each on 16 vCPUs (AMD EPYC).", "r²SCAN single point, at the higher cutoff and on the finer mesh, in our DFT code, 2 runs (321 atoms): 158 to 168 s each on 16 vCPUs (AMD EPYC).", "relaxations in r²SCAN and then in HSE06, in our DFT code (81 atoms): 65 s on 16 vCPUs (AMD EPYC).", "elastic bands in r²SCAN and then in HSE06, with their ends' relaxations, in our DFT code (81 atoms): 282 s on 16 vCPUs (AMD EPYC).", "HSE06 single point, in our DFT code (81 atoms): 42 s on 16 vCPUs (AMD EPYC).", "r²SCAN single points that test a closed shell against spin-polarised states, in our DFT code, 3 runs (81 to 321 atoms): 63 to 435 s each on 16 vCPUs (AMD EPYC)."]}